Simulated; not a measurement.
{"formula": "Sr3InN3", "space_group": "P6_3/m", "property": "effective masses", "method": {"name": "r²SCAN without spin–orbit coupling or phonons, as the bare bands' conductivity masses, averaged over each edge's carriers at 300 K", "program": "The DFT code and BoltzTraP2 26.3.1"}, "notes": ["A carrier's mass is the harmonic mean over directions.", "The distance to the next band is the least at one k-point, among the states within 0.1 eV of the edge."], "caution": "Some of these results are doubtful; see the notes after them.", "structure": {"cell": {"a": 7.791, "c": 5.442}, "sites": [["Sr", "6h", 0.3489, 0.0692, 0.25], ["In", "2c", "1/3", "2/3", 0.25], ["N", "6h", 0.0769, 0.6949, 0.25]], "relaxed_in": "r²SCAN", "starting_structure": "a calculated one from the Alexandria database"}, "values": {"electron_mass_mₑ": 0.23, "electron_masses_by_direction_mₑ": {"in the ab plane": 0.2, "along c": 0.33}, "electron_density_of_states_mass_mₑ": 0.23, "effective_density_of_conduction_states_at_300_K_per_cm3": 2.7e+18, "conduction_bottom_at": "Γ", "distance_to_the_next_conduction_band_eV": 1.28, "hole_mass_mₑ": 1.4, "hole_masses_by_direction_mₑ": {"in the ab plane": 6.8, "along c": 0.54}, "hole_density_of_states_mass_mₑ": 4.9, "effective_density_of_valence_states_at_300_K_per_cm3": 2.7e+20, "valence_top_at": "M", "distance_to_the_next_valence_band_eV": 0.01}, "ground_state": {"method": "r²SCAN", "program": "dft", "energy_above_hull_meV_per_atom": 71, "magnetic_order": "none"}, "notes_on_the_results": {"notes": ["The gap of these bands, 0.65 eV, is well under HSE06's with spin–orbit coupling, 1.17, so a light band's mass is probably too light.", "The remaining notes are on the crystal's structure and ground state.", "At its size, the gap in r²SCAN is typically 20 to 40% too narrow, by our tests, and can be under half the real one."], "on_the_method": {"known_error": "These bands' gap is far from HSE06's, which our tests don't cover, and a light band's mass can then be off by a factor of two or more."}}, "run_times": {"this_property": ["r²SCAN single point with band energies, 2 runs (14 atoms, 96 k-points): 14 s (bands at 27 k-points) and 15 s (bands at 30 k-points) on 4 vCPUs (AMD EPYC).", "r²SCAN single point with band energies, 4 runs (14 atoms, 96 k-points): from 11 s (bands at 104 k-points) to 20 s (bands at 320 k-points) on 16 vCPUs (AMD EPYC), summing to 57 s.", "BoltzTraP2, band interpolation and Boltzmann transport (14 atoms, 8 bands, 378 irreducible k-points): 23 s on 4 vCPUs (AMD EPYC).", "Together these used 19 vCPU-minutes."]}}